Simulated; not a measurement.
{"formula": "Ba4Bi3ScO12", "space_group": "Im-3m", "property": "relaxed structure and formation energy", "method": {"name": "r²SCAN", "program": "dft", "known_error": "On oxides and halides in our tests, it missed measured formation enthalpies by 0.07 eV per atom and volumes by 1% on average. Its competing phases and elements may have used any of our builds. Put on one zero, their energies agreed within 0.13 meV per atom in nine of ten, but about one magnetic run in fifty ended in another state."}, "notes": ["A learned potential took the relaxation's first steps, and DFT finished it. No distortion of lower symmetry was looked for, except any that an order of spins or orbitals brings, so the crystal may be unstable against one.", "The values with spin–orbit coupling rest on a further run, with no atom moved. All the others leave it out. In our tests on four compounds of Pb, formation energies lay 0.12 eV per atom below measured enthalpies on average without the coupling, and 0.03 below with it.", "The hull is built from a list of measured and predicted phases of these elements, in the same method. Most of those were relaxed by a learned potential and then loosely by DFT, which in a few left the potential's cell as it was.", "In our tests the cohesive energies of 22 transition metals missed by 0.4 eV per atom on average, and a compound carries its elements' errors in proportion.", "Without spin–orbit coupling, which lowers free atoms of Tl, Pb, Bi and Po, the cohesive energy is too high.", "The states at the Fermi level are averaged over about 0.1 eV.", "A label such as O1 counts that element's sites, in the structure's order.", "Our list of phases has no other structure of this formula, so none was compared."], "caution": "Some of these results are doubtful; see the notes after them.", "values": {"formation_energy_eV_per_atom": -2.289, "energy_above_hull_meV_per_atom": 47, "cohesive_energy_eV_per_atom": 4.94, "band_gap_eV": 0.0, "states_at_fermi_level_per_eV_per_atom": 0.2, "unenhanced_sommerfeld_coefficient_mJ_per_K2_per_mol_of_atoms": 0.46, "density_g_per_cm3": 7.45, "volume_Å3_per_atom": 15.74, "magnetic_order": "none", "formation_energy_with_spin_orbit_eV_per_atom": -2.217, "band_gap_with_spin_orbit_eV": 0.0, "states_at_fermi_level_with_spin_orbit_per_eV_per_atom": 0.2, "dimensions_of_bonding": 3, "is_polar": false, "nearest_neighbours_Å": {"Sc–O": 2.12, "Bi–O": 2.14, "Ba–O": 3.03}, "neighbours": {"Ba": "12 O at 3.03 Å [BaO₁₂ cuboctahedron]", "Bi": "6 O (4 at 2.14 and 2 at 2.16 Å) [BiO₆ octahedron]", "Sc": "6 O at 2.12 Å [ScO₆ octahedron]", "O1": "2 Bi at 2.14 Å (180° apart) and 4 Ba at 3.03 Å", "O2": "1 Sc at 2.12 Å, 1 Bi at 2.16 Å (Sc–O–Bi 180°) and 4 Ba at 3.03 Å"}, "shortest_distances_of_other_pairs_Å": {"Ba–Bi": 3.71, "Ba–Sc": 3.71}, "lowest_mixture_of_other_formulas": [{"formula": "BaBiO3", "space_group": "C2/m", "share_of_atoms": 0.5, "formation_energy_eV_per_atom": -1.995, "structure_is_from": "the Materials Project"}, {"formula": "Ba2BiScO6", "space_group": "Fm-3m", "share_of_atoms": 0.5, "formation_energy_eV_per_atom": -2.677, "structure_is_from": "Alexandria"}], "energy_above_that_mixture_meV_per_atom": 47}, "structure": {"cell": {"a": 8.571}, "sites": [["Ba", "8c", 0.25, 0.25, 0.25], ["Bi", "6b", 0, 0.5, 0.5], ["Sc", "2a", 0, 0, 0], ["O", "12d", 0.25, 0, 0.5], ["O", "12e", 0.2476, 0, 0]], "relaxed_in": "r²SCAN", "before_relaxation": {"source": "a calculated one from the Alexandria database", "space_group": "Im-3m", "cell": {"a": 8.688}, "sites": [["Ba", "8c", 0.25, 0.25, 0.25], ["Bi", "6b", 0, 0.5, 0.5], ["Sc", "2a", 0, 0, 0], ["O", "12d", 0.25, 0, 0.5], ["O", "12e", 0.2468, 0, 0]]}}, "notes_on_the_results": {"notes": ["Through its 12 O, Ba shares faces with 6 Ba, 6 Bi and 2 Sc, and corners with 12 Ba. Through its 6 O, Bi shares faces with 8 Ba, and corners with 4 Bi (Bi–O–Bi 180°) and 2 Sc. Through its 6 O, Sc shares faces with 8 Ba, and corners with 6 Bi.", "The formation energy is relative to bcc Ba, rhombohedral Bi, hcp Sc (ferromagnetic in r²SCAN, unlike the real metal; the moments lower that metal by about 40 meV per Sc atom) and O₂ molecules.", "No lower state came from starting with parallel spins. The relaxation ended with a net 0.53 μB in its cell of 20 atoms, which counts as only a trace, so the final run had no spin.", "By the formula's charges, its Bi has a partly filled s shell, so in the real crystal those ions may split into two valences and open a gap. In our tests BaBiO₃, SrBiO₃ and BiO₂ were metals with one Bi site, but had gaps in lower forms with two."]}, "run_times": {"relaxation_and_ground_state": ["The learned potential PET-MAD, first guess at the structure, which DFT may not use (20 atoms): 12 s on 4 vCPUs (AMD EPYC).", "r²SCAN single point, 5 runs (20 atoms): from 9 s (4×4×4 k-mesh, light settings) to 21 s (7×7×7 k-mesh) on 4 vCPUs (AMD EPYC), summing to 67 s.", "r²SCAN relaxation (20 atoms, 5×5×5 k-mesh, spin-polarised, 5 steps): 10 s on 16 vCPUs (AMD EPYC).", "r²SCAN single point with band energies (20 atoms, 6×6×6 k-mesh, bands at 47 k-points): 12 s on 16 vCPUs (AMD EPYC).", "r²SCAN single point with density of states (20 atoms, 4×4×4 k-mesh, 8×8×8 k-mesh for the density of states): 22 s on 4 vCPUs (AMD EPYC).", "r²SCAN+SOC single point with density of states (20 atoms, 4×4×4 k-mesh, 8×8×8 k-mesh for the density of states): 17 s on 16 vCPUs (AMD EPYC).", "Together these used 17 vCPU-minutes."]}}